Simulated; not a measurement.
{"formula": "BaCuSbTe3", "space_group": "P2_1/m", "property": "effective masses", "method": {"name": "r²SCAN+rVV10 without spin–orbit coupling or phonons, as the bare bands' conductivity masses, averaged over each edge's carriers at 300 K", "program": "The DFT code and BoltzTraP2 26.3.1", "known_error": "In our tests against HSE06 with spin–orbit coupling, r²SCAN's mean masses were 8% off for the electrons of 12 semiconductors and 13% off for the holes of nine, which were mostly too light."}, "notes": ["A carrier's mass is the harmonic mean over directions.", "The distance to the next band is the least at one k-point, among the states within 0.1 eV of the edge.", "Spin–orbit coupling on its heavy atoms can change the masses markedly.", "Coordinates of k are in the reciprocal axes of the conventional cell.", "The remaining notes are on the crystal's structure and ground state.", "r²SCAN+rVV10 puts Cu's and Ag's filled d levels too high, so such a compound's gap is typically 0.6 to 1.1 eV too narrow, and can close.", "With spin–orbit coupling a gap in r²SCAN+rVV10 is usually too narrow, so it needn't be nearer the real one than the gap without."], "caution": "Some of these results are doubtful; see the notes after them.", "structure": {"cell": {"a": 9.437, "b": 4.387, "c": 9.653, "beta": 104.2}, "sites": [["Ba", "2e", 0.1794, 0.25, 0.2498], ["Cu", "2e", 0.0658, 0.25, 0.5717], ["Sb", "2e", 0.6642, 0.25, 0.1473], ["Te", "2e", 0.1156, 0.25, 0.8661], ["Te", "2e", 0.5533, 0.25, 0.8223], ["Te", "2e", 0.7832, 0.25, 0.4703]], "relaxed_in": "r²SCAN+rVV10", "starting_structure": "a calculated one from the Alexandria database"}, "values": {"electron_mass_mₑ": 0.27, "electron_masses_by_direction_mₑ": {"along b": 0.13, "normal to the bc plane": 0.36, "along c": 1.7}, "electron_density_of_states_mass_mₑ": 0.4, "effective_density_of_conduction_states_at_300_K_per_cm3": 6.2e+18, "conduction_bottom_at": "zone-boundary point k = (0.5, 0, 0)", "distance_to_the_next_conduction_band_eV": 0.24, "hole_mass_mₑ": 0.9, "hole_masses_by_direction_mₑ": {"along b": 0.31, "along a": 18, "normal to the ab plane": 24}, "hole_density_of_states_mass_mₑ": 3.3, "effective_density_of_valence_states_at_300_K_per_cm3": 1.5e+20, "valence_top_at": "zone-boundary point k = (0, 0, 0.5)", "distance_to_the_next_valence_band_eV": 0.23}, "ground_state": {"method": "r²SCAN+rVV10", "program": "dft", "energy_above_hull_meV_per_atom": 40, "magnetic_order": "none"}, "notes_on_the_results": {"notes": ["HSE06 puts the valence top at Γ, so the holes' masses may differ from these."]}, "run_times": {"this_property": ["r²SCAN+rVV10 single point with band energies, 6 runs (12 atoms, 60 k-points): from 6 s (bands at 46 k-points) to 29 s (bands at 320 k-points) on 16 vCPUs, summing to 1.8 min.", "r²SCAN+rVV10 single point with band energies (12 atoms, 60 k-points, bands at 1 k-point): 24 s on 4 vCPUs (Intel Xeon).", "BoltzTraP2, band interpolation and Boltzmann transport (12 atoms, 5 bands, 689 irreducible k-points): 19 s on 4 vCPUs (AMD EPYC).", "Together these used 31 vCPU-minutes."]}}